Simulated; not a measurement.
{"formula": "Ba2Rh2Si", "space_group": "C2/c", "property": "optical response and colour of a metal", "method": {"name": "r²SCAN", "program": "dft", "known_error": "In our tests on 21 metals, its reflectance near 633 nm missed the measured one by 4 percentage points in the median, but by 19 to 28 in copper, TiN and AuAl₂, and in an earlier test by 38 in VN."}, "notes": ["The spectrum is that of independent particles, without local fields or spin–orbit coupling. The free electrons' damping isn't calculated, but taken as 0.1 eV. The transitions between bands are smeared by 0.1 eV, and their lifetimes, which would smooth peaks and dips, are left out.", "A reflectance is a flat surface's at normal incidence, and the colour is that of its mirror reflection in daylight. They and ε are means over polarisations. The film is free-standing and has that mean ε, and the sunlight is AM1.5G. The sphere is far smaller than the wavelength, and a value for a range is a mean over photon energy.", "The lowest plasmon is taken as the first energy at which ε₁ rises through zero with an ε₂ under 2, or under 5 if that zero is sharp. The strongest peak of energy loss can lie far higher. Over 8 eV ε₁ often grazes zero, so the plasmon can be many eV wide, and another zero could have counted. Its energy hasn't been tested against measurement."], "values": {"unscreened_plasma_energy_of_free_electrons_eV": 2.82, "least_unscreened_plasma_energy_over_polarisations_eV": 1.89, "polarisation_of_plasmon_and_onset": "in the direction in which the crystal conducts best", "lowest_plasmon_eV": 10.44, "interband_onset_eV": null, "reflectance_percent": {"450 nm": 50, "550 nm": 48, "633 nm": 47, "650 nm": 48}, "permittivity_at_633_nm": {"ε1": 2.4, "ε2": 15}, "interband_ε2": {"0.5 eV": 36, "0.75 eV": 23, "1 eV": 26, "1.25 eV": 21, "1.5 eV": 17, "2 eV": 15, "3 eV": 12, "5 eV": 4.6}, "colour_CIELAB": {"L*": 75, "a*": 1, "b*": -2, "C*": 2}, "sunlight_absorbed_by_an_opaque_piece_percent": 49, "daylight_through_a_10_nm_film_percent": 29, "width_of_hyperbolic_range_eV": 0.0, "absorption_of_a_small_sphere_in_water_um2_per_um3": {"400 to 700 nm": 17, "700 to 1350 nm": 6.1}, "mean_interband_ε2_from_800_to_2500_nm": 24}, "structure": {"cell": {"a": 10.818, "b": 6.237, "c": 7.564, "beta": 101.57}, "sites": [["Ba", "8f", 0.1506, 0.1202, 0.1484], ["Rh", "8f", 0.1129, 0.3838, 0.5111], ["Si", "4e", 0, 0.57, 0.25]], "relaxed_in": "r²SCAN", "starting_structure": "a calculated one from the Alexandria database"}, "ground_state": {"method": "r²SCAN", "program": "dft", "energy_above_hull_meV_per_atom": 77, "magnetic_order": "none"}, "notes_on_the_results": {"notes": ["The free electrons' plasma energy is 2.82 eV (3.7 at 8° from c, 2.5 nearly perpendicular to the bc plane and 1.9 along b). The plasmon is given for light polarised in the direction in which the crystal conducts best. With the transitions between bands, the lowest plasmon lies at 10.44 eV, where that polarisation's ε₁ rises through zero and ε₂, with the free electrons' part, is 1.4.", "For light polarised in the direction in which the crystal conducts best, the ε₂ of the transitions between bands is already over 1 at 0.3 eV, the lowest energy that is looked at, so no onset is given. A clear window, in which it stays under 1 just above the plasmon, is looked for only where the plasmon lies under 5 eV.", "At 633 nm, by axis, ε is −2.2 + 17i at 26° from c, 4.6 + 14i along b and 4.7 + 15i at 38° from a. Depending on the polarisation, the reflectance runs from 43 to 53%, a contrast of 10 points.", "The absorption of a small sphere of it in water has no strong, clear peak between 0.5 and 5 eV, but rises to 88 μm² per μm³ by 5 eV. The sphere's plasmon needs ε₁ near −3.5 and a small ε₂.", "From 0.48 eV to 2.95 eV, ε₁ is negative for one polarisation and positive for another, and that is the widest of several such stretches. But to count as hyperbolic it has to be larger in size than ε₂ in both, and no such range is 0.05 eV wide. Within that stretch it comes nearest at 1.13 eV, where ε is −16 + 32i at 16° from c and 10 + 20i along b."]}, "run_times": {"this_property": ["r²SCAN single point with independent-particle optics (10 atoms, 245 k-points, 169 bands, k·p interpolation between the k-points): 53 s on 16 vCPUs (AMD EPYC)."]}}